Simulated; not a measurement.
{"formula": "Sr4Ag3Ga", "space_group": "Pmm2", "property": "plasma frequency and Fermi velocity", "method": {"name": "r²SCAN", "program": "The DFT code and BoltzTraP2 26.3.1", "known_error": "In our tests on 28 metals, its plasma frequencies missed the measured ones by 13% in the median and were mostly too high, most of all in the magnets Fe and FeSn, at 1.7 and 2.6 times the measured."}, "notes": ["BoltzTraP2 interpolated the bands from 392 irreducible k-points. The sums over the Fermi surface are at 300 K, without spin–orbit coupling. The plasma frequency is Drude's, unscreened. All electrons are taken to have one mean free path λ, which isn't calculated. Correlations that make electrons heavier are left out."], "structure": {"cell": {"a": 4.458, "b": 4.785, "c": 11.817}, "sites": [["Sr", "1a", 0, 0, 0], ["Sr", "1b", 0, 0.5, 0.2785], ["Sr", "1c", 0.5, 0, 0.4979], ["Sr", "1d", 0.5, 0.5, 0.7831], ["Ag", "1a", 0, 0, 0.7065], ["Ag", "1b", 0, 0.5, 0.5719], ["Ag", "1c", 0.5, 0, 0.1975], ["Ga", "1d", 0.5, 0.5, 0.0759]], "relaxed_in": "r²SCAN", "starting_structure": "a calculated one from the Alexandria database"}, "values": {"plasma_frequency_eV": 3.05, "rms_fermi_velocity_1e5_m_per_s": 4.04, "resistivity_times_mean_free_path_1e-16_ohm_m2": 24.0, "lowest_plasma_frequency_eV": 2.33, "highest_plasma_frequency_eV": 3.45, "resistivity_times_mean_free_path_along_best_axis_1e-16_ohm_m2": 19.4, "resistivity_times_mean_free_path_along_worst_axis_1e-16_ohm_m2": 39.3}, "ground_state": {"method": "r²SCAN", "program": "dft", "energy_above_hull_meV_per_atom": 30, "magnetic_order": "none"}, "notes_on_the_results": {"notes": ["The plasma frequency is 3.45 eV along b, 3.26 along a and 2.33 along c, with a root mean square of 3.05. On their own k-mesh, these sums have 0.69 states per eV and atom at the Fermi level.", "The resistivity times λ is 19.4 × 10⁻¹⁶ Ω m² along b, 20.8 along a and 39.3 along c, with a harmonic mean of 24.0."]}, "run_times": {"this_property": ["r²SCAN single point with band energies (8 atoms, 192 k-points, bands at 64 k-points): 38 s on 4 vCPUs (AMD EPYC).", "r²SCAN single point with band energies, 4 runs (8 atoms, 192 k-points): from 15 s (bands at 158 k-points) to 26 s (bands at 320 k-points) on 16 vCPUs (AMD EPYC), summing to 84 s.", "BoltzTraP2, band interpolation and Boltzmann transport, 3 runs (8 atoms, 7 bands): from 3 s (64 irreducible k-points) to 5 s (392 irreducible k-points) on 4 vCPUs (AMD EPYC), summing to 12 s.", "Together these used 26 vCPU-minutes."]}}